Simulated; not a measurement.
{"formula": "CdGa2Se3S", "space_group": "P1", "property": "refractive index and optical absorption", "method": {"name": "r²SCAN+rVV10 by independent particles, moved to HSE06's gap, without excitons, local fields, phonons or spin–orbit coupling", "program": "dft", "known_error": "In our tests on 54 crystals with direct gaps over 1.2 eV, it missed the refractive index measured below the gap by 3% on average, while Abbe numbers were about a quarter too high, and absorption near the edge was often only half the measured."}, "notes": ["The onsets share the error of HSE06's gap. In our tests on 150 semiconductors to which it gave 1 to 4 eV, HSE06 missed the measured gap by 0.3 eV on average, and was up to about 1 eV too narrow in ionic ones.", "The remaining notes are on the crystal's structure and ground state.", "The gap in r²SCAN+rVV10 is typically 20 to 30% too narrow, by our tests."], "caution": "Some of these results are doubtful; see the notes after them.", "structure": {"cell": {"a": 5.689, "b": 5.741, "c": 6.632, "alpha": 115.45, "beta": 114.57, "gamma": 90.68}, "sites": [["Cd", "1a", 0, 0, 0], ["Ga", "1a", 0.247, 0.7364, 0.4914], ["Ga", "1a", 0.4892, 0.4904, -0.0013], ["Se", "1a", 0.1112, 0.5757, 0.7169], ["Se", "1a", 0.5972, 0.1299, 0.7176], ["Se", "1a", 0.8593, 0.8704, 0.2773], ["S", "1a", 0.3916, 0.3996, 0.2633]], "relaxed_in": "r²SCAN+rVV10", "starting_structure": "a calculated one from the Open Quantum Materials Database"}, "values": {"refractive_index_at_long_wavelengths": 2.51, "electronic_permittivity": 6.29, "refractive_index_at_589_nm": 2.69, "refractive_index_at_589_nm_by_polarisation": {"at 24° from c": 2.66, "at 28° from a": 2.69, "at 43° from b": 2.7}, "birefringence_at_long_wavelengths": 0.027, "birefringence_at_589_nm": 0.039, "abbe_number": null, "onset_of_direct_absorption_at_1_per_μm_eV": 2.67, "onset_above_band_gap_eV": 0.05, "onset_of_direct_absorption_at_10_per_μm_eV": 3.59, "direct_absorption_at_589_nm_per_μm": 0, "efficiency_of_an_ideal_solar_cell_0.5_μm_thick_by_direct_absorption_percent": 9.1}, "ground_state": {"method": "r²SCAN+rVV10", "program": "dft", "energy_above_hull_meV_per_atom": 3, "magnetic_order": "none"}, "notes_on_the_results": {"notes": ["Every transition is moved up by 0.51 eV, which makes the least direct gap 2.62 eV, as in HSE06. That is also its band gap.", "The transition across r²SCAN+rVV10's least direct gap, at Γ, is allowed: its Kane energy 2|p|²/m is 7.44 eV, as a mean over polarisations. That is summed over the 2 transitions within about 0.03 eV of the lowest.", "Some polarisation reaches 1 per μm at 2.63 eV, and at 2.79 eV all of them do, a spread of 0.15 eV. The first polarisation lies at 17° from a and the last at 32° from c, 89° apart.", "Up to 10 eV, the mean ε₂, smoothed by 0.1 eV, has peaks of 7.0 at 4.2 eV and 10 at 6.3 eV.", "The mean index rises by 0.1836 from 656 to 486 nm, for an Abbe number of 9.2, which doesn't count, since the crystal absorbs at or near those wavelengths.", "Sunlight (AM1.5G) offers 4.9 mA/cm² above the band gap of 2.62 eV, of which a film 500 nm thick on a mirror, with no reflection at its front, absorbs 4.3. With only the radiative loss of a perfect absorber with that gap, a film's efficiency would be 9.1%.", "Spin–orbit coupling, which is left out, narrows the band gap by 0.10 eV, and may move the onsets by as much."]}, "run_times": {"this_property": ["HSE06 single point with band energies (7 atoms, 4×4×4 k-mesh, bands at 1 k-point): 35 s on 16 vCPUs (Intel Xeon).", "r²SCAN+rVV10 single point with independent-particle optics (7 atoms, 120 k-points, 60-point k-mesh for the optics, 83 bands, k·p interpolation between the k-points): 1.7 min on 4 vCPUs (Intel Xeon).", "r²SCAN+rVV10 single point with independent-particle optics (7 atoms, 120 k-points, 1 k-point for the optics, 13 empty bands): 82 s on 4 vCPUs (Intel Xeon).", "Together these used 22 vCPU-minutes."]}}